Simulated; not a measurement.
{"series": "A free film of polar orthorhombic (Pca2₁) HfO2 with (110) faces, 8 layers of cations thick, at its crystal's own lattice, with n × (O replaced by 2 F) on each face of the cell", "what_changes": "the number n", "about": "These values are gathered from the members' own records, and the series may have further members that aren't given here. A pair of members is compared in the methods that have both. The methods disagree on it if two put it in opposite orders, each by more than any stated margin, and it's otherwise too close to tell if one is within that margin. Signs are counted likewise. A percentage is null where the mean size is within the margin. Agreement between methods doesn't show that they're right.", "quantities": [{"quantity": "the mean surface energy of its two faces, against free HF and H2O at 0 K, in J/m²", "methods_and_checks": ["Single points, in VASP unless another code is named, on r²SCAN+rVV10 structures that the learned potential PET-MAD searched, at 0 K with static nuclei. One-shot HSE06 is HSE06's energy and levels on r²SCAN+rVV10's orbitals, without self-consistency. It hasn't been checked against measurements. A search with twice the effort, from another seed, found a lower form, by over 0.02 J/m², in 3 of 34 films with an ending or moved ions that keep their phase. The largest gain was 0.09 J/m², or 8% of their mean surface energy. The records give the forms so found, but a film with no such start may have missed as much."], "members": [{"member": "n = 1", "r²SCAN+rVV10": 0.623, "r²SCAN": 0.387, "PBEsol": 0.383, "LDA": 0.505, "one-shot HSE06": 0.305, "HSE06": 0.301}, {"member": "n = 2", "r²SCAN+rVV10": -0.306, "r²SCAN": -0.519, "PBEsol": -0.405, "LDA": -0.377, "one-shot HSE06": -0.506}, {"member": "n = 3", "note": "It lies on another cut of the crystal than the one that breaks the fewest bonds, on which it ended higher or left its phase. Its cut leaves part of a rumpled layer on each face, so each of its layers here joins parts of two. Like films may lie on either cut, and a difference between them can be mainly due to that. The bare film that its change counts from lies on another cut of the crystal, so that change includes rearranging the film from one cut to the other. Its cut leaves two unlike faces.", "r²SCAN+rVV10": -0.977, "r²SCAN": -1.158, "PBEsol": -0.948, "LDA": -1.065, "one-shot HSE06": -1.026}], "agreement": {"margin": 0.02, "all methods": {"on_each_member's_sign": {"agree": 3, "disagree": 0}, "on_each_pair's_order": {"agree": 3, "disagree": 0}}, "r²SCAN against r²SCAN+rVV10": {"on_each_member's_sign": {"agree": 3, "disagree": 0}, "on_each_pair's_order": {"agree": 3, "disagree": 0}, "mean_difference": -0.21, "mean_absolute_difference_as_percent_of_the_mean_size": 33.1, "mean_absolute_difference_in_changes_between_members_as_percent_of_their_mean_size": 3.4}, "PBEsol against r²SCAN+rVV10": {"on_each_member's_sign": {"agree": 3, "disagree": 0}, "on_each_pair's_order": {"agree": 3, "disagree": 0}, "mean_difference": -0.103, "mean_absolute_difference_as_percent_of_the_mean_size": 19.3, "mean_absolute_difference_in_changes_between_members_as_percent_of_their_mean_size": 16.8}, "LDA against r²SCAN+rVV10": {"on_each_member's_sign": {"agree": 3, "disagree": 0}, "on_each_pair's_order": {"agree": 3, "disagree": 0}, "mean_difference": -0.0923, "mean_absolute_difference_as_percent_of_the_mean_size": 14.5, "mean_absolute_difference_in_changes_between_members_as_percent_of_their_mean_size": 2.9}, "one-shot HSE06 against r²SCAN+rVV10": {"on_each_member's_sign": {"agree": 3, "disagree": 0}, "on_each_pair's_order": {"agree": 3, "disagree": 0}, "mean_difference": -0.189, "mean_absolute_difference_as_percent_of_the_mean_size": 29.7, "mean_absolute_difference_in_changes_between_members_as_percent_of_their_mean_size": 16.8}}}, {"quantity": "the film's energy over the compound's usual crystal, against free HF and H2O at 0 K, in meV per cation", "methods_and_checks": ["Single points, in VASP unless another code is named, on r²SCAN+rVV10 structures that the learned potential PET-MAD searched, at 0 K with static nuclei. One-shot HSE06 is HSE06's energy and levels on r²SCAN+rVV10's orbitals, without self-consistency. It hasn't been checked against measurements. A search with twice the effort, from another seed, found a lower form, by over 0.02 J/m², in 3 of 34 films with an ending or moved ions that keep their phase. The largest gain was 0.09 J/m², or 8% of their mean surface energy. The records give the forms so found, but a film with no such start may have missed as much."], "members": [{"member": "n = 1", "r²SCAN+rVV10": 222.2, "r²SCAN": 171.8, "PBEsol": 168.9, "LDA": 192.3, "one-shot HSE06": 158.8, "HSE06": 158.0}, {"member": "n = 2", "r²SCAN+rVV10": -42.3, "r²SCAN": -85.9, "PBEsol": -55.2, "LDA": -58.9, "one-shot HSE06": -72.1}, {"member": "n = 3", "note": "It lies on another cut of the crystal than the one that breaks the fewest bonds, on which it ended higher or left its phase. Its cut leaves part of a rumpled layer on each face, so each of its layers here joins parts of two. Like films may lie on either cut, and a difference between them can be mainly due to that. The bare film that its change counts from lies on another cut of the crystal, so that change includes rearranging the film from one cut to the other. Its cut leaves two unlike faces.", "r²SCAN+rVV10": -233.5, "r²SCAN": -267.9, "PBEsol": -210.0, "LDA": -254.7, "one-shot HSE06": -220.2}], "agreement": {"margin": 3.0, "all methods": {"on_each_member's_sign": {"agree": 3, "disagree": 0}, "on_each_pair's_order": {"agree": 3, "disagree": 0}}, "r²SCAN against r²SCAN+rVV10": {"on_each_member's_sign": {"agree": 3, "disagree": 0}, "on_each_pair's_order": {"agree": 3, "disagree": 0}, "mean_difference": -42.8, "mean_absolute_difference_as_percent_of_the_mean_size": 25.8, "mean_absolute_difference_in_changes_between_members_as_percent_of_their_mean_size": 3.5}, "PBEsol against r²SCAN+rVV10": {"on_each_member's_sign": {"agree": 3, "disagree": 0}, "on_each_pair's_order": {"agree": 3, "disagree": 0}, "mean_difference": -14.2, "mean_absolute_difference_as_percent_of_the_mean_size": 18.0, "mean_absolute_difference_in_changes_between_members_as_percent_of_their_mean_size": 16.9}, "LDA against r²SCAN+rVV10": {"on_each_member's_sign": {"agree": 3, "disagree": 0}, "on_each_pair's_order": {"agree": 3, "disagree": 0}, "mean_difference": -22.6, "mean_absolute_difference_as_percent_of_the_mean_size": 13.6, "mean_absolute_difference_in_changes_between_members_as_percent_of_their_mean_size": 2.9}, "one-shot HSE06 against r²SCAN+rVV10": {"on_each_member's_sign": {"agree": 3, "disagree": 0}, "on_each_pair's_order": {"agree": 3, "disagree": 0}, "mean_difference": -26.6, "mean_absolute_difference_as_percent_of_the_mean_size": 21.4, "mean_absolute_difference_in_changes_between_members_as_percent_of_their_mean_size": 16.8}}}, {"quantity": "the film's gap, in eV", "methods_and_checks": ["Single points, in VASP unless another code is named, on r²SCAN+rVV10 structures that the learned potential PET-MAD searched, at 0 K with static nuclei. One-shot HSE06 is HSE06's energy and levels on r²SCAN+rVV10's orbitals, without self-consistency. The crystals' ionisation energies in HSE06, one-shot or self-consistent, against 9 from photoemission on oxides and GaN: 7% off on average (our mark is 10%), and 3 are too large in size; the changes between them are 71% off (mark 50%), and 24 of 27 go the right way. This missed our marks. A search with twice the effort, from another seed, found a lower form, by over 0.02 J/m², in 3 of 34 films with an ending or moved ions that keep their phase. The largest gain was 0.09 J/m², or 8% of their mean surface energy. The records give the forms so found, but a film with no such start may have missed as much. One-shot gaps are wider than self-consistent ones by 10% in TiO2, 32% in CeO2, and within 5% of them in our other compounds that had both."], "members": [{"member": "n = 1", "r²SCAN+rVV10": 4.76, "one-shot HSE06": 6.02, "HSE06": 5.92}, {"member": "n = 2", "r²SCAN+rVV10": 5.09, "one-shot HSE06": 6.35}, {"member": "n = 3", "note": "It lies on another cut of the crystal than the one that breaks the fewest bonds, on which it ended higher or left its phase. Its cut leaves part of a rumpled layer on each face, so each of its layers here joins parts of two. Like films may lie on either cut, and a difference between them can be mainly due to that. The bare film that its change counts from lies on another cut of the crystal, so that change includes rearranging the film from one cut to the other. Its cut leaves two unlike faces.", "r²SCAN+rVV10": 5.05, "one-shot HSE06": 6.31}], "agreement": {"margin": 0.05, "all methods": {"on_each_member's_sign": {"agree": 3, "disagree": 0}, "on_each_pair's_order": {"agree": 2, "disagree": 0, "too_close_to_tell": 1}}, "one-shot HSE06 against r²SCAN+rVV10": {"on_each_member's_sign": {"agree": 3, "disagree": 0}, "on_each_pair's_order": {"agree": 2, "disagree": 0, "too_close_to_tell": 1}, "mean_difference": 1.26, "mean_absolute_difference_as_percent_of_the_mean_size": 25.4, "mean_absolute_difference_in_changes_between_members_as_percent_of_their_mean_size": 0.0}}}, {"quantity": "the crystal's ionisation energy through the film's faces, as their mean, in eV", "methods_and_checks": ["Single points, in VASP unless another code is named, on r²SCAN+rVV10 structures that the learned potential PET-MAD searched, at 0 K with static nuclei. One-shot HSE06 is HSE06's energy and levels on r²SCAN+rVV10's orbitals, without self-consistency. The crystals' ionisation energies in HSE06, one-shot or self-consistent, against 9 from photoemission on oxides and GaN: 7% off on average (our mark is 10%), and 3 are too large in size; the changes between them are 71% off (mark 50%), and 24 of 27 go the right way. This missed our marks. A search with twice the effort, from another seed, found a lower form, by over 0.02 J/m², in 3 of 34 films with an ending or moved ions that keep their phase. The largest gain was 0.09 J/m², or 8% of their mean surface energy. The records give the forms so found, but a film with no such start may have missed as much. One-shot gaps are wider than self-consistent ones by 10% in TiO2, 32% in CeO2, and within 5% of them in our other compounds that had both."], "members": [{"member": "n = 1", "r²SCAN+rVV10": 8.39, "one-shot HSE06": 9.15, "HSE06": 9.2}, {"member": "n = 2", "r²SCAN+rVV10": 9.73, "one-shot HSE06": 10.48}, {"member": "n = 3", "note": "It lies on another cut of the crystal than the one that breaks the fewest bonds, on which it ended higher or left its phase. Its cut leaves part of a rumpled layer on each face, so each of its layers here joins parts of two. Like films may lie on either cut, and a difference between them can be mainly due to that. The bare film that its change counts from lies on another cut of the crystal, so that change includes rearranging the film from one cut to the other. Its cut leaves two unlike faces.", "r²SCAN+rVV10": 9.35, "one-shot HSE06": 10.1}], "agreement": {"margin": 0.05, "all methods": {"on_each_member's_sign": {"agree": 3, "disagree": 0}, "on_each_pair's_order": {"agree": 3, "disagree": 0}}, "one-shot HSE06 against r²SCAN+rVV10": {"on_each_member's_sign": {"agree": 3, "disagree": 0}, "on_each_pair's_order": {"agree": 3, "disagree": 0}, "mean_difference": 0.753, "mean_absolute_difference_as_percent_of_the_mean_size": 8.2, "mean_absolute_difference_in_changes_between_members_as_percent_of_their_mean_size": 0.7}}}, {"quantity": "the energy of the change from the bare film, against free HF and H2O at 0 K, in eV for each (O replaced by 2 F)", "methods_and_checks": ["Single points, in VASP unless another code is named, on r²SCAN+rVV10 structures that the learned potential PET-MAD searched, at 0 K with static nuclei. One-shot HSE06 is HSE06's energy and levels on r²SCAN+rVV10's orbitals, without self-consistency. It hasn't been checked against measurements. A search with twice the effort, from another seed, found a lower form, by over 0.02 J/m², in 3 of 34 films with an ending or moved ions that keep their phase. The largest gain was 0.09 J/m², or 8% of their mean surface energy. The records give the forms so found, but a film with no such start may have missed as much."], "members": [{"member": "n = 1", "r²SCAN+rVV10": -3.303, "r²SCAN": -3.269, "PBEsol": -2.959, "LDA": -3.116, "one-shot HSE06": -3.112, "HSE06": -3.107}, {"member": "n = 2", "r²SCAN+rVV10": -2.709, "r²SCAN": -2.666, "PBEsol": -2.376, "LDA": -2.562, "one-shot HSE06": -2.48}, {"member": "n = 3", "note": "It lies on another cut of the crystal than the one that breaks the fewest bonds, on which it ended higher or left its phase. Its cut leaves part of a rumpled layer on each face, so each of its layers here joins parts of two. Like films may lie on either cut, and a difference between them can be mainly due to that. The bare film that its change counts from lies on another cut of the crystal, so that change includes rearranging the film from one cut to the other. Its cut leaves two unlike faces.", "r²SCAN+rVV10": -2.316, "r²SCAN": -2.262, "PBEsol": -1.997, "LDA": -2.23, "one-shot HSE06": -2.048}], "agreement": {"margin": 0.03, "all methods": {"on_each_member's_sign": {"agree": 3, "disagree": 0}, "on_each_pair's_order": {"agree": 3, "disagree": 0}}, "r²SCAN against r²SCAN+rVV10": {"on_each_member's_sign": {"agree": 3, "disagree": 0}, "on_each_pair's_order": {"agree": 3, "disagree": 0}, "mean_difference": 0.0437, "mean_absolute_difference_as_percent_of_the_mean_size": 1.6, "mean_absolute_difference_in_changes_between_members_as_percent_of_their_mean_size": 2.0}, "PBEsol against r²SCAN+rVV10": {"on_each_member's_sign": {"agree": 3, "disagree": 0}, "on_each_pair's_order": {"agree": 3, "disagree": 0}, "mean_difference": 0.332, "mean_absolute_difference_as_percent_of_the_mean_size": 12.0, "mean_absolute_difference_in_changes_between_members_as_percent_of_their_mean_size": 2.5}, "LDA against r²SCAN+rVV10": {"on_each_member's_sign": {"agree": 3, "disagree": 0}, "on_each_pair's_order": {"agree": 3, "disagree": 0}, "mean_difference": 0.14, "mean_absolute_difference_as_percent_of_the_mean_size": 5.0, "mean_absolute_difference_in_changes_between_members_as_percent_of_their_mean_size": 10.2}, "one-shot HSE06 against r²SCAN+rVV10": {"on_each_member's_sign": {"agree": 3, "disagree": 0}, "on_each_pair's_order": {"agree": 3, "disagree": 0}, "mean_difference": 0.229, "mean_absolute_difference_as_percent_of_the_mean_size": 8.3, "mean_absolute_difference_in_changes_between_members_as_percent_of_their_mean_size": 7.8}}}, {"quantity": "the mean surface stress, in N/m", "methods_and_checks": ["Single points, in VASP unless another code is named, on r²SCAN+rVV10 structures that the learned potential PET-MAD searched, at 0 K with static nuclei. One-shot HSE06 is HSE06's energy and levels on r²SCAN+rVV10's orbitals, without self-consistency. It hasn't been checked against measurements. A search with twice the effort, from another seed, found a lower form, by over 0.02 J/m², in 3 of 34 films with an ending or moved ions that keep their phase. The largest gain was 0.09 J/m², or 8% of their mean surface energy. The records give the forms so found, but a film with no such start may have missed as much."], "members": [{"member": "n = 1", "r²SCAN+rVV10": -0.19}, {"member": "n = 2", "r²SCAN+rVV10": -1.13}, {"member": "n = 3", "note": "It lies on another cut of the crystal than the one that breaks the fewest bonds, on which it ended higher or left its phase. Its cut leaves part of a rumpled layer on each face, so each of its layers here joins parts of two. Like films may lie on either cut, and a difference between them can be mainly due to that. The bare film that its change counts from lies on another cut of the crystal, so that change includes rearranging the film from one cut to the other. Its cut leaves two unlike faces.", "r²SCAN+rVV10": -0.6}]}, {"quantity": "the polar shift in the film's middle, as a percentage of the crystal's", "methods_and_checks": ["Single points, in VASP unless another code is named, on r²SCAN+rVV10 structures that the learned potential PET-MAD searched, at 0 K with static nuclei. One-shot HSE06 is HSE06's energy and levels on r²SCAN+rVV10's orbitals, without self-consistency. It hasn't been checked against measurements. A search with twice the effort, from another seed, found a lower form, by over 0.02 J/m², in 3 of 34 films with an ending or moved ions that keep their phase. The largest gain was 0.09 J/m², or 8% of their mean surface energy. The records give the forms so found, but a film with no such start may have missed as much."], "members": [{"member": "n = 1", "r²SCAN+rVV10": 95.0}, {"member": "n = 2", "r²SCAN+rVV10": 91.0}, {"member": "n = 3", "note": "It lies on another cut of the crystal than the one that breaks the fewest bonds, on which it ended higher or left its phase. Its cut leaves part of a rumpled layer on each face, so each of its layers here joins parts of two. Like films may lie on either cut, and a difference between them can be mainly due to that. The bare film that its change counts from lies on another cut of the crystal, so that change includes rearranging the film from one cut to the other. Its cut leaves two unlike faces.", "r²SCAN+rVV10": 95.0}]}]}